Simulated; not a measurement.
{"formula": "Ti12GaSn3", "space_group": "Pmmm", "property": "relaxed structure and formation energy", "method": {"name": "r²SCAN", "program": "dft", "known_error": "On alloys and other crystals with few anions or none in our tests, it missed measured formation enthalpies by 0.05 eV per atom and volumes by 1.5% on average. Its competing phases and elements may have used any of our builds. Put on one zero, their energies agreed within 0.13 meV per atom in nine of ten, but about one magnetic run in fifty ended in another state."}, "notes": ["A learned potential took the relaxation's first steps, and DFT finished it. No distortion of lower symmetry was looked for, except any that an order of spins or orbitals brings, so the crystal may be unstable against one.", "The values with spin–orbit coupling rest on a further run, with no atom moved and the spins started along c. All the others leave it out.", "The hull is built from a list of measured and predicted phases of these elements, in the same method. Most of those were relaxed by a learned potential and then loosely by DFT, which in a few left the potential's cell as it was.", "In our tests the cohesive energies of 22 transition metals missed by 0.4 eV per atom on average, and a compound carries its elements' errors in proportion.", "The states at the Fermi level are averaged over about 0.1 eV.", "A label such as Ti1 counts that element's sites, in the structure's order.", "The formation energy is relative to ω-Ti (lower in r²SCAN than its usual form), α-Ga and grey Sn.", "Our list of phases has no other structure of this formula, so none was compared.", "r²SCAN puts grey tin, the reference for Sn, about 0.1 eV per atom too far below white tin, the metal (against the real difference in Mehl et al., arXiv:2010.07168). So a metal's formation energy can be about 0.1 eV too high for each Sn atom, as our fit to measured intermetallics also finds, with a wide scatter. That changes its energy above the hull only where elemental Sn is a competing phase.", "r²SCAN can give a metal moments that are too large, or that the real one lacks, and can choose the wrong order."], "caution": "Some of these results are doubtful; see the notes after them.", "values": {"formation_energy_eV_per_atom": -0.327, "energy_above_hull_meV_per_atom": 17, "cohesive_energy_eV_per_atom": 4.63, "band_gap_eV": 0.0, "states_at_fermi_level_per_eV_per_atom": 0.83, "unenhanced_sommerfeld_coefficient_mJ_per_K2_per_mol_of_atoms": 1.95, "density_g_per_cm3": 5.88, "volume_Å3_per_atom": 17.66, "magnetic_order": "ferrimagnetic", "kind_of_order_is_decided_in_this_method": false, "net_moment_μB_per_formula_unit": 2.96, "formation_energy_with_spin_orbit_eV_per_atom": -0.328, "band_gap_with_spin_orbit_eV": 0.0, "states_at_fermi_level_with_spin_orbit_per_eV_per_atom": 0.82, "dimensions_of_bonding": 3, "is_polar": false, "nearest_neighbours_Å": {"Ti–Ti": 2.47, "Ti–Ga": 2.84, "Ti–Sn": 2.9}, "neighbours": {"Ti1 and Ti3": "10 Ti (2 at 2.47 to 2.70 and 8 at 3.11 to 3.18 Å), 2 Ga at 2.88 to 2.89 Å and 2 Sn at 2.93 to 2.94 Å", "Ti2 and Ti4": "10 Ti (2 at 2.60 to 2.66 and 8 at 3.20 to 3.25 Å) and 4 Sn at 2.90 to 2.93 Å", "Ti5": "10 Ti (2 at 2.58 to 2.62 and 8 at 3.11 to 3.25 Å), 1 Ga at 2.84 Å and 3 Sn (2 at 2.92 and 1 at 2.97 Å)", "Ga": "12 Ti (4 at 2.84, 4 at 2.88 and 4 at 2.89 Å) [icosahedron]", "Sn1 and Sn2": "12 Ti at 2.90 to 2.97 Å [icosahedron]"}, "lowest_mixture_of_other_formulas": [{"formula": "Ti3Sn", "space_group": "Pm-3n", "share_of_atoms": 0.75, "formation_energy_eV_per_atom": -0.344, "structure_is_by_analogy": true}, {"formula": "Ti3Ga", "space_group": "P6_3/mmc", "share_of_atoms": 0.25, "formation_energy_eV_per_atom": -0.346, "structure_is_from": "the Materials Project"}], "energy_above_that_mixture_meV_per_atom": 17}, "structure": {"cell": {"a": 5.215, "b": 5.204, "c": 10.415}, "sites": [["Ti", "2i", 0.2587, 0, 0], ["Ti", "2j", 0.251, 0, 0.5], ["Ti", "2r", 0, 0.5, 0.1184], ["Ti", "2r", 0, 0.5, 0.3725], ["Ti", "4v", 0.5, 0.252, 0.2428], ["Ga", "1f", 0.5, 0.5, 0], ["Sn", "1h", 0.5, 0.5, 0.5], ["Sn", "2q", 0, 0, 0.2496]], "relaxed_in": "r²SCAN", "before_relaxation": {"source": "a calculated one from the Alexandria database", "space_group": "Pmmm", "cell": {"a": 5.195, "b": 5.2, "c": 10.407}, "sites": [["Ti", "2i", 0.2556, 0, 0], ["Ti", "2j", 0.2483, 0, 0.5], ["Ti", "2r", 0, 0.5, 0.1198], ["Ti", "2r", 0, 0.5, 0.372], ["Ti", "4v", 0.5, 0.2532, 0.2437], ["Ga", "1f", 0.5, 0.5, 0], ["Sn", "1h", 0.5, 0.5, 0.5], ["Sn", "2q", 0, 0, 0.2499]]}}, "notes_on_the_results": {"notes": ["The magnetic order is undecided, since the lowest states are too close to rank with confidence.", "In its magnetic order, a distortion shifts atoms by up to 0.03 Å, which is averaged out in the structure that is given."]}, "run_times": {"relaxation_and_ground_state": ["The learned potential PET-MAD, first guess at the structure, which DFT may not use (16 atoms): 10 s on 4 vCPUs (AMD EPYC).", "r²SCAN single point, 2 runs (16 atoms): 24 s (180 k-points, light settings) and 26 s (48 k-points, spin-polarised) on 4 vCPUs.", "r²SCAN single point, 36 runs (spin-polarised): from 18 s (16 atoms, 180 k-points, light settings) to 3.3 min (32 atoms, 108 k-points, light settings) on 16 vCPUs, summing to 37 min.", "r²SCAN relaxation, 5 runs (spin-polarised): from 57 s (16 atoms, 144 k-points, 5 steps) to 5.1 min (32 atoms, 72 k-points, 7 steps) on 16 vCPUs, summing to 13 min.", "r²SCAN single point, 13 runs (spin-polarised, light settings): from 89 s (32 atoms, 80 k-points) to 36 min (32 atoms, 108 k-points) on 16 vCPUs, summing to 2.6 h.", "r²SCAN single point (32 atoms, 96 k-points, spin-polarised, light settings): 9.7 min on 32 vCPUs (AMD EPYC).", "r²SCAN single point, with its SCF unconverged (32 atoms, 96 k-points, spin-polarised, light settings): 7.2 min on 16 vCPUs (AMD EPYC).", "r²SCAN single point with band energies (32 atoms, 192 k-points, bands at 100 k-points, spin-polarised): 2.5 min on 16 vCPUs (AMD EPYC).", "r²SCAN single point with density of states (32 atoms, 32 k-points, 256-point k-mesh for the density of states, spin-polarised): 46 s on 16 vCPUs (AMD EPYC).", "r²SCAN+SOC single point with density of states (32 atoms, 32 k-points, 256-point k-mesh for the density of states): 2.9 min on 16 vCPUs (AMD EPYC).", "Together these used 63 vCPU-hours."]}}